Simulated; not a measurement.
{"formula": "Ti8C2N", "space_group": "C2/m", "property": "optical response and colour of a metal", "method": {"name": "r²SCAN", "program": "dft", "known_error": "In our tests on 21 metals, its reflectance near 633 nm missed the measured one by 4 percentage points in the median, but by 19 to 28 in copper, TiN and AuAl₂, and in an earlier test by 38 in VN."}, "notes": ["The spectrum is that of independent particles, without local fields or spin–orbit coupling. The free electrons' damping isn't calculated, but taken as 0.1 eV. The transitions between bands are smeared by 0.1 eV, and their lifetimes, which would smooth peaks and dips, are left out.", "A reflectance is a flat surface's at normal incidence, and the colour is that of its mirror reflection in daylight. They and ε are means over polarisations. The film is free-standing and has that mean ε, and the sunlight is AM1.5G. The sphere is far smaller than the wavelength, and a value for a range is a mean over photon energy.", "The lowest plasmon is taken as the first energy at which ε₁ rises through zero with an ε₂ under 2, or under 5 if that zero is sharp. The strongest peak of energy loss can lie far higher. Over 8 eV ε₁ often grazes zero, so the plasmon can be many eV wide, and another zero could have counted. Its energy hasn't been tested against measurement."], "values": {"unscreened_plasma_energy_of_free_electrons_eV": 2.51, "least_unscreened_plasma_energy_over_polarisations_eV": 2.28, "polarisation_of_plasmon_and_onset": "in the direction in which the crystal conducts best", "lowest_plasmon_eV": 14.16, "interband_onset_eV": null, "reflectance_percent": {"450 nm": 45, "550 nm": 50, "633 nm": 50, "650 nm": 50}, "permittivity_at_633_nm": {"ε1": 3.8, "ε2": 19}, "interband_ε2": {"0.5 eV": 55, "0.75 eV": 38, "1 eV": 34, "1.25 eV": 24, "1.5 eV": 20, "2 eV": 19, "3 eV": 13, "5 eV": 7.6}, "colour_CIELAB": {"L*": 76, "a*": -1, "b*": 4, "C*": 4}, "sunlight_absorbed_by_an_opaque_piece_percent": 47, "daylight_through_a_10_nm_film_percent": 25, "width_of_hyperbolic_range_eV": 0.0, "absorption_of_a_small_sphere_in_water_um2_per_um3": {"400 to 700 nm": 15, "700 to 1350 nm": 5.7}, "mean_interband_ε2_from_800_to_2500_nm": 33}, "structure": {"cell": {"a": 9.5, "b": 7.082, "c": 4.535, "beta": 90.68}, "sites": [["Ti", "4i", 0.1735, 0, 0.7388], ["Ti", "4i", 0.3913, 0, 0.2493], ["Ti", "8j", 0.1049, 0.2066, 0.2402], ["C", "4i", 0.3876, 0, 0.748], ["N", "2a", 0, 0, 0]], "relaxed_in": "r²SCAN", "starting_structure": "a calculated one from the Alexandria database"}, "ground_state": {"method": "r²SCAN", "program": "dft", "energy_above_hull_meV_per_atom": 93, "magnetic_order": "none"}, "notes_on_the_results": {"notes": ["The free electrons' plasma energy is 2.51 eV (2.7 along c, 2.5 along a and 2.3 along b). The plasmon is given for light polarised in the direction in which the crystal conducts best. That polarisation's ε₁ first rises through zero at 0.55 eV, but with an ε₂ of 48 that is too damped to count as a plasmon. The lowest zero that is sharp, or has little loss, is the plasmon at 14.16 eV.", "For light polarised in the direction in which the crystal conducts best, the ε₂ of the transitions between bands is already over 1 at 0.3 eV, the lowest energy that is looked at, so no onset is given. A clear window, in which it stays under 1 just above the plasmon, is looked for only where the plasmon lies under 5 eV.", "At 633 nm, depending on the polarisation, the reflectance runs from 49 to 51%, a contrast of 3 points by the unrounded values.", "The absorption of a small sphere of it in water has no strong, clear peak between 0.5 and 5 eV, but rises to 59 μm² per μm³ by 5 eV. The sphere's plasmon needs ε₁ near −3.5 and a small ε₂.", "From 0.3 eV, the lowest energy that is looked at, to 0.87 eV, ε₁ is negative for one polarisation and positive for another, and that is the widest of several such stretches. But to count as hyperbolic it has to be larger in size than ε₂ in both, and no such range is 0.05 eV wide. Within that stretch it comes nearest at 0.80 eV, where ε is −4.4 + 32i at 21° from a and 5.2 + 39i at 21° from c."]}, "run_times": {"this_property": ["r²SCAN single point with independent-particle optics (11 atoms, 384 k-points, 88 empty bands): 33 min on 16 vCPUs (AMD EPYC)."]}}